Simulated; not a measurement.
{"formula": "C14H10O6S", "space_group": "P2_1/m", "property": "Bader charges", "method": {"name": "r²SCAN+rVV10, with Bader's analysis of the density", "program": "our DFT code", "known_error": "In our tests on over 100 crystals, our DFT code's and VASP's mean charges of an element differed by 0.01 e in the median, and by about 0.3 e at most, in perchlorates, where our DFT code's match a calculation with all the electrons."}, "notes": ["Sites are numbered by element in the order of the structure's list, and are given only where an element's atoms differ by 0.05 e or more.", "A Bader charge is not an oxidation state: in a salt it's usually smaller, and in an alloy it also counts how the atoms share the space.", "Our own script averages the atoms' charges, and gives any maximum of the density on a bond between two like atoms of a non-metal or metalloid to those atoms.", "The remaining notes are on the crystal's structure and ground state.", "In a crystal of molecules, the gap in r²SCAN+rVV10 was typically 35 to 45% narrower than by G₀W₀ in our tests."], "caution": "The crystal's structure or ground state is in some doubt; see the notes after the results.", "values": {"mean_charges_e": {"C": 0.2, "H": 0.22, "O": -1.28, "S": 2.66}, "charges_of_unlike_sites_e": {"C1": -0.01, "C2": 0.0, "C3": 0.01, "C4": -0.02, "C5": 1.67, "C6": -0.21, "C7": 0.0, "H1": 0.11, "H2": 0.1, "H3": 0.1, "H4": 0.66, "H5": 0.12, "O1": -1.37, "O2": -1.38, "O3": -1.25, "O4": -1.23}, "mean_basin_volumes_Å3": {"C": 9.6, "H": 4.8, "O": 17.1, "S": 6.8}}, "structure": {"cell": {"a": 4.847, "b": 22.809, "c": 5.596, "beta": 108.11}, "sites": [["C", "4f", 0.0245, 0.0984, 0.0905], ["C", "4f", 0.0664, 0.124, 0.3255], ["C", "4f", 0.1096, 0.6699, 0.6489], ["C", "4f", 0.2017, 0.6169, 0.1181], ["C", "4f", 0.228, 0.0533, 0.0546], ["C", "4f", 0.3283, 0.689, 0.8604], ["C", "4f", 0.3779, 0.6629, 0.0945], ["H", "4f", 0.0758, 0.6912, 0.4689], ["H", "4f", 0.2335, 0.5955, 0.2977], ["H", "4f", 0.2369, 0.1077, 0.4863], ["H", "4f", 0.4204, 0.5119, 0.7854], ["H", "4f", 0.5467, 0.6799, 0.2552], ["O", "2e", 0.1966, 0.25, 0.9544], ["O", "2e", 0.441, 0.25, 0.421], ["O", "4f", 0.1965, 0.0312, 0.8464], ["O", "4f", 0.4427, 0.0407, 0.2569], ["S", "2e", 0.4576, 0.25, 0.1676]], "relaxed_in": "r²SCAN+rVV10", "starting_structure": "a measured one from the Crystallography Open Database"}, "ground_state": {"method": "r²SCAN+rVV10", "program": "our DFT code", "energy_above_hull_meV_per_atom": 209, "magnetic_order": "none"}, "notes_on_the_results": {"notes": ["The remaining notes are on the crystal's structure and ground state.", "The crystal's relaxation moved far from the starting structure.", "Its volume ends 7% smaller than in the measured structure from which it began. The calculation leaves out thermal and zero-point expansion."]}, "run_times": {"this_property": ["Our DFT code, r²SCAN+rVV10 single point with Bader charges (62 atoms, 60 k-points): 28 s on 16 vCPUs (AMD EPYC)."]}}